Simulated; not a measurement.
{"formula": "YCoSi2", "space_group": "Cmcm", "property": "surface energy and work function", "of": {"face": "(1 1 0)", "termination": "Y, with Si at 0.55 Å beneath it as cut"}, "method": {"name": "r²SCAN on a slab", "program": "dft", "known_error": "In our r²SCAN tests, work functions were 0.2 eV too low on average and up to 0.7 (37 faces of 16 crystals), and five elements' mean surface energies within 21% of measurement; compounds' are untested."}, "notes": ["The slab has no spin, so any moment that Co would take up at the face is left out.", "The surface stress is rough: in our test on one face of a metal, it went from 0.8 to 1.9 N/m with the mesh and the thickness.", "The cut breaks 24.3 Y–Si (3.01 to 3.17 Å), 12.1 Y–Co (3.05 Å) and 6.1 Co–Si (2.31 Å) bonds per nm², for the two new faces together.", "The slab is bare and stoichiometric. A learned potential (PET-OMat) chose its cut and starting positions, from which r²SCAN relaxed it. A reconstruction may have been missed, and no other thickness was tried."], "values": {"surface_energy_J_per_m2": 1.65, "work_function_eV": 3.26, "tensile_surface_stress_averaged_over_directions_N_per_m": 1.2, "outer_atoms_move_out_from_slab_middle_A": {"Y": -0.26}}, "structure": {"cell": {"a": 4.024, "b": 16.178, "c": 3.958}, "sites": [["Y", "4c", 0, 0.1085, 0.25], ["Co", "4c", 0, 0.3205, 0.25], ["Si", "4c", 0, 0.4567, 0.25], ["Si", "4c", 0, 0.7501, 0.25]], "relaxed_in": "r²SCAN", "starting_structure": "a calculated one from the Materials Project", "slab": {"atoms": 24, "thickness_A": 11.7, "surface_cell": {"a": 3.96, "b": 8.34, "gamma": 90.0}}}, "ground_state": {"method": "r²SCAN", "program": "dft", "energy_above_hull_meV_per_atom": 0, "magnetic_order": "none"}, "run_times": {"this_property": ["The learned potential PET-OMat, first guess at the structure, which DFT may not use (8 atoms): 8 s on 4 vCPUs (Intel Xeon).", "The learned potential PET-OMat, screening and relaxations of candidate slabs, 4 runs (at most 112 atoms): from 27 s (1 face) to 4.7 min (13 faces) on 16 vCPUs, summing to 6.4 min.", "r²SCAN relaxation in a fixed cell, 3 runs (cell with vacuum): from 15 s (16 atoms, 90 k-points, 4 steps) to 28 s (24 atoms, 45 k-points, 5 steps) on 16 vCPUs (AMD EPYC), summing to 67 s.", "r²SCAN single point, 6 runs: from 17 s (8 atoms, 1,666 k-points) to 34 s (24 atoms, 98 k-points, cell with vacuum) on 16 vCPUs (AMD EPYC), summing to 2.3 min.", "Together these used 2.6 vCPU-hours.", "These runs were for 3 cuts of its faces together."]}}